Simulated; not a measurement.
{"series": "A molecule breaks one of a surface atom's bonds (the etchant: H₂O; the surface: 4H-SiC(0001), with one H on each top Si atom; the site: 1; the bond: to *C (a back bond); the atom's end groups: (OH); the atom's bonds to the solid: 3)", "what_changes": "the proton's relay", "about": "These values are gathered from the members' own records, and the series may have further members that aren't given here. A pair of members is compared in the methods that have both. The methods disagree on it if two put it in opposite orders, each by more than any stated margin, and it's otherwise too close to tell if one is within that margin. Signs are counted likewise. A percentage is null where the mean size is within the margin. Agreement between methods doesn't show that they're right.", "quantities": [{"quantity": "the barrier from the lowest earlier minimum on the surface to the saddle, in eV"}, {"quantity": "the largest rise on the whole way from the reactants to the products, any desorption included, in eV"}, {"quantity": "the saddle's energy from the gas, in eV"}, {"quantity": "the adsorption energy, in eV", "methods_and_checks": [{"for": ["H₂O"], "about": "Plane-wave PAW DFT on slabs in VASP 6.6.1, with no zero-point terms. A learned potential proposed the structures, r²SCAN+rVV10 converged them, and any other method is a single point on those. Where 17 saddles from the same search were set against experiments, mostly for small molecules on silicon and metals, r²SCAN+rVV10's energy from the gas was off by 0.38 eV on average (70% of their mean size), and too low in 16. Against seven measured activation energies of eliminations from silanes, halodisilanes and germanes in the gas, r²SCAN+rVV10 with zero-point terms was off by 0.18 eV on average (8%), and missed our mark on the changes between like reactions (0.28 eV off, or about 100% of their mean size). On those molecules ωB97M-V (7%) and CCSD(T) (5%) met our marks. The highest step of one atom's removal didn't predict the measured activation energies of eight whole etches of Si and SiO₂, and missed our mark. Three of those, all by halogens or their atoms, had a stage for which no path to a stable product was found, and the other five were off by 0.8 eV on average (about 80%). These checks, and any counts of repeated searches, are from calculations in our DFT code, another code. The quickest 26 of 28 steps that were searched afresh in both codes had the same sort of outcome, though in one a search found only a part of the path. Their r²SCAN+rVV10 barriers and other energies differed by a mean 0.018 eV (under 2%), and by at most 0.05 eV but for two reaction energies (0.13 and 0.28 eV), whose searches probably found different products. The other 2 weren't compared. RPBE has no dispersion term, so can put a state that dispersion binds, as it does a large adsorbed molecule, far too high. The methods' agreement is therefore also counted without it."}, {"for": ["none"], "about": "Plane-wave PAW DFT on slabs in VASP 6.6.1, with no zero-point terms. A learned potential proposed the structures, r²SCAN+rVV10 converged them, and any other method is a single point on those. Where 17 saddles from the same search were set against experiments, mostly for small molecules on silicon and metals, r²SCAN+rVV10's energy from the gas was off by 0.38 eV on average (70% of their mean size), and too low in 16. Against seven measured activation energies of eliminations from silanes, halodisilanes and germanes in the gas, r²SCAN+rVV10 with zero-point terms was off by 0.18 eV on average (8%), and missed our mark on the changes between like reactions (0.28 eV off, or about 100% of their mean size). On those molecules ωB97M-V (7%) and CCSD(T) (5%) met our marks. The highest step of one atom's removal didn't predict the measured activation energies of eight whole etches of Si and SiO₂, and missed our mark. Three of those, all by halogens or their atoms, had a stage for which no path to a stable product was found, and the other five were off by 0.8 eV on average (about 80%). These checks, and any counts of repeated searches, are from calculations in our DFT code, another code. The quickest 26 of 28 steps that were searched afresh in both codes had the same sort of outcome, though in one a search found only a part of the path. Their r²SCAN+rVV10 barriers and other energies differed by a mean 0.018 eV (under 2%), and by at most 0.05 eV but for two reaction energies (0.13 and 0.28 eV), whose searches probably found different products. The other 2 weren't compared. RPBE has no dispersion term, so can put a state that dispersion binds, as it does a large adsorbed molecule, far too high. The methods' agreement is therefore also counted without it. A value “on a cluster” is a hybrid's on the slab, corrected to the named method on a cluster that is cut from it, and so isn't independent of that hybrid's."}], "members": [{"member": "H₂O", "note": "Its own record lists a doubt.", "r²SCAN+rVV10": -0.94, "HSE06-D3(BJ)": -0.87, "rev-vdW-DF2": -0.87, "RPBE": -0.39}, {"member": "none", "note": "Its own record lists a doubt.", "r²SCAN+rVV10": -0.39, "HSE06-D3(BJ)": -0.36, "rev-vdW-DF2": -0.36, "RPBE": -0.14, "ωB97M-V on a cluster": -0.34}], "agreement": {"margin": 0.03, "all methods but RPBE and ωB97M-V on a cluster": {"on_each_member's_sign": {"agree": 2, "disagree": 0}, "on_each_pair's_order": {"agree": 1, "disagree": 0}}, "all methods": {"on_each_member's_sign": {"agree": 2, "disagree": 0}, "on_each_pair's_order": {"agree": 1, "disagree": 0}}, "HSE06-D3(BJ) against r²SCAN+rVV10": {"on_each_member's_sign": {"agree": 2, "disagree": 0}, "on_each_pair's_order": {"agree": 1, "disagree": 0}, "mean_difference": 0.05, "mean_absolute_difference_as_percent_of_the_mean_size": 7.5, "mean_absolute_difference_in_changes_between_members_as_percent_of_their_mean_size": 7.3}, "rev-vdW-DF2 against r²SCAN+rVV10": {"on_each_member's_sign": {"agree": 2, "disagree": 0}, "on_each_pair's_order": {"agree": 1, "disagree": 0}, "mean_difference": 0.05, "mean_absolute_difference_as_percent_of_the_mean_size": 7.5, "mean_absolute_difference_in_changes_between_members_as_percent_of_their_mean_size": 7.3}, "RPBE against r²SCAN+rVV10": {"on_each_member's_sign": {"agree": 2, "disagree": 0}, "on_each_pair's_order": {"agree": 1, "disagree": 0}, "mean_difference": 0.4, "mean_absolute_difference_as_percent_of_the_mean_size": 60.2, "mean_absolute_difference_in_changes_between_members_as_percent_of_their_mean_size": 54.5}}}, {"quantity": "the reaction energy, in eV", "methods_and_checks": [{"for": ["H₂O"], "about": "Plane-wave PAW DFT on slabs in VASP 6.6.1, with no zero-point terms. A learned potential proposed the structures, r²SCAN+rVV10 converged them, and any other method is a single point on those. Where 17 saddles from the same search were set against experiments, mostly for small molecules on silicon and metals, r²SCAN+rVV10's energy from the gas was off by 0.38 eV on average (70% of their mean size), and too low in 16. Against seven measured activation energies of eliminations from silanes, halodisilanes and germanes in the gas, r²SCAN+rVV10 with zero-point terms was off by 0.18 eV on average (8%), and missed our mark on the changes between like reactions (0.28 eV off, or about 100% of their mean size). On those molecules ωB97M-V (7%) and CCSD(T) (5%) met our marks. The highest step of one atom's removal didn't predict the measured activation energies of eight whole etches of Si and SiO₂, and missed our mark. Three of those, all by halogens or their atoms, had a stage for which no path to a stable product was found, and the other five were off by 0.8 eV on average (about 80%). These checks, and any counts of repeated searches, are from calculations in our DFT code, another code. The quickest 26 of 28 steps that were searched afresh in both codes had the same sort of outcome, though in one a search found only a part of the path. Their r²SCAN+rVV10 barriers and other energies differed by a mean 0.018 eV (under 2%), and by at most 0.05 eV but for two reaction energies (0.13 and 0.28 eV), whose searches probably found different products. The other 2 weren't compared. RPBE has no dispersion term, so can put a state that dispersion binds, as it does a large adsorbed molecule, far too high. The methods' agreement is therefore also counted without it. A relay comes back unchanged, so it can't change this energy. Any differences here only show which forms of the surface and the product each case's search found."}, {"for": ["none"], "about": "Plane-wave PAW DFT on slabs in VASP 6.6.1, with no zero-point terms. A learned potential proposed the structures, r²SCAN+rVV10 converged them, and any other method is a single point on those. Where 17 saddles from the same search were set against experiments, mostly for small molecules on silicon and metals, r²SCAN+rVV10's energy from the gas was off by 0.38 eV on average (70% of their mean size), and too low in 16. Against seven measured activation energies of eliminations from silanes, halodisilanes and germanes in the gas, r²SCAN+rVV10 with zero-point terms was off by 0.18 eV on average (8%), and missed our mark on the changes between like reactions (0.28 eV off, or about 100% of their mean size). On those molecules ωB97M-V (7%) and CCSD(T) (5%) met our marks. The highest step of one atom's removal didn't predict the measured activation energies of eight whole etches of Si and SiO₂, and missed our mark. Three of those, all by halogens or their atoms, had a stage for which no path to a stable product was found, and the other five were off by 0.8 eV on average (about 80%). These checks, and any counts of repeated searches, are from calculations in our DFT code, another code. The quickest 26 of 28 steps that were searched afresh in both codes had the same sort of outcome, though in one a search found only a part of the path. Their r²SCAN+rVV10 barriers and other energies differed by a mean 0.018 eV (under 2%), and by at most 0.05 eV but for two reaction energies (0.13 and 0.28 eV), whose searches probably found different products. The other 2 weren't compared. RPBE has no dispersion term, so can put a state that dispersion binds, as it does a large adsorbed molecule, far too high. The methods' agreement is therefore also counted without it. A value “on a cluster” is a hybrid's on the slab, corrected to the named method on a cluster that is cut from it, and so isn't independent of that hybrid's. A relay comes back unchanged, so it can't change this energy. Any differences here only show which forms of the surface and the product each case's search found."}], "members": [{"member": "H₂O", "note": "Its own record lists a doubt.", "r²SCAN+rVV10": 1.33, "HSE06-D3(BJ)": 1.43, "rev-vdW-DF2": 1.41, "RPBE": 2.03}, {"member": "none", "note": "Its own record lists a doubt.", "r²SCAN+rVV10": 1.33, "HSE06-D3(BJ)": 1.43, "rev-vdW-DF2": 1.42, "RPBE": 2.03, "ωB97M-V on a cluster": 1.36}], "agreement": {"margin": 0.03, "all methods but RPBE and ωB97M-V on a cluster": {"on_each_member's_sign": {"agree": 2, "disagree": 0}, "on_each_pair's_order": {"agree": 0, "disagree": 0, "too_close_to_tell": 1}}, "all methods": {"on_each_member's_sign": {"agree": 2, "disagree": 0}, "on_each_pair's_order": {"agree": 0, "disagree": 0, "too_close_to_tell": 1}}, "HSE06-D3(BJ) against r²SCAN+rVV10": {"on_each_member's_sign": {"agree": 2, "disagree": 0}, "on_each_pair's_order": {"agree": 0, "disagree": 0, "too_close_to_tell": 1}, "mean_difference": 0.1, "mean_absolute_difference_as_percent_of_the_mean_size": 7.5, "mean_absolute_difference_in_changes_between_members_as_percent_of_their_mean_size": null}, "rev-vdW-DF2 against r²SCAN+rVV10": {"on_each_member's_sign": {"agree": 2, "disagree": 0}, "on_each_pair's_order": {"agree": 0, "disagree": 0, "too_close_to_tell": 1}, "mean_difference": 0.085, "mean_absolute_difference_as_percent_of_the_mean_size": 6.4, "mean_absolute_difference_in_changes_between_members_as_percent_of_their_mean_size": null}, "RPBE against r²SCAN+rVV10": {"on_each_member's_sign": {"agree": 2, "disagree": 0}, "on_each_pair's_order": {"agree": 0, "disagree": 0, "too_close_to_tell": 1}, "mean_difference": 0.7, "mean_absolute_difference_as_percent_of_the_mean_size": 52.6, "mean_absolute_difference_in_changes_between_members_as_percent_of_their_mean_size": null}}}]}